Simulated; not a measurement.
{"formula": "FrCrVF6", "space_group": "Imma", "property": "magnetic ground state among collinear orders", "method": {"name": "r²SCAN+U (U = 1 eV on Cr and 1 eV on V)", "program": "dft", "known_error": "On oxides and halides with a U in our tests, it told rightly whether a magnet has a net moment or is an antiferromagnet in 158 of 184, missed measured ordered moments by 0.3 μB on average, and gave an order to 10 of 11 that really have none."}, "notes": ["The moments are spins alone, and a site's is that within a sphere whose radius is about 0.4 of its atom's shortest bond.", "The values with spin–orbit coupling rest on a further run, with no atom moved and the spins started along c. All the others leave it out.", "The polarisation is averaged over about 0.1 eV.", "Nearly all the compounds of Fr from which the hull is built are copies of like elements' compounds, so a missing competing phase is likelier than usual."], "caution": "Some of these results are doubtful; see the notes after them.", "structure": {"cell": {"a": 7.39, "b": 7.471, "c": 10.437}, "sites": [["Fr", "4e", 0, 0.25, 0.6233], ["Cr", "4c", 0.25, 0.25, 0.25], ["V", "4a", 0, 0, 0], ["F", "4e", 0, 0.25, 0.3066], ["F", "4e", 0, 0.25, 0.9196], ["F", "16j", 0.2052, 0.0664, 0.1258]], "relaxed_in": "r²SCAN+U (U = 1 eV on Cr and 1 eV on V)", "starting_structure": "a guess, made by putting other elements into a known structure and scaling its cell"}, "values": {"magnetic_order": "ferromagnetic", "kind_of_order_is_decided_in_this_method": true, "net_moment_μB_per_formula_unit": 6.0, "magnetisation_T": 0.49, "site_moments_μB": {"Cr": 2.51, "V": 2.2}, "spin_polarisation_at_fermi_level_percent": 100, "whole_band_gap_of_the_insulating_spin_eV": 6.82, "with_spin_orbit": {"sizes_of_spin_moments_μB": {"Cr": 2.51, "V": 2.19}, "net_spin_moment_μB_per_formula_unit": 6.0}, "without_it_on_the_same_k_points": {"sizes_of_spin_moments_μB": {"Cr": 2.51, "V": 2.19}, "net_spin_moment_μB_per_formula_unit": 6.0}, "list_of_orders": [{"order": "parallel spins", "energy_meV_per_magnetic_atom": 0}, {"order": "spins opposed in half of the Cr–Cr pairs at 3.69 Å, 1/4 of the Cr–V pairs at 3.70 Å, half of the V–V pairs at 3.74 Å and half at 6.39 Å", "energy_meV_per_magnetic_atom": 5.7}, {"order": "spins opposed in all of the Cr–Cr pairs at 3.69 Å, half of the Cr–V pairs at 3.70 Å, none of the V–V pairs at 3.74 Å and none at 6.39 Å", "energy_meV_per_magnetic_atom": 9.9}, {"order": "Cr opposed to V (spins opposed in none of the Cr–Cr pairs at 3.69 Å, all of the Cr–V pairs at 3.70 Å, none of the V–V pairs at 3.74 Å and none at 6.39 Å)", "energy_meV_per_magnetic_atom": 18.2}]}, "ground_state": {"method": "r²SCAN+U", "program": "dft", "energy_above_hull_meV_per_atom": 0}, "notes_on_the_results": {"notes": ["By their coarse meshes of k-points, the list's energies can be several meV off.", "The lowest calculated mixture of competing phases rests on the fitted energy of Cr, with which that metal's compounds are usually off by 0.1 eV for each of its atoms, and seldom by over 0.3. Alloys and other metal-rich compounds of Cr are left out in r²SCAN+U, and one of them might lower the mixture.", "The pairs that F bridges at over 140° are Cr–F–Cr at 3.69 Å (145°).", "This is the lowest state found from 12 collinear starts. The list's distances and energies, per Cr or V atom, are from rougher runs with fewer k-points, on the structure relaxed from parallel spins. With the two compared states relaxed and with the full k-points, the best other state lies 4.6 meV per Cr or V atom higher. The gap depends on the magnetic order: on the k-points of the final runs in r²SCAN+U, an order with opposed spins at +4.6 meV per Cr or V atom has a gap of about 0.4 eV, where the given order has none. The list leaves out further states, from +10.0 up.", "The electrons with a U may settle in several states, and this is the lowest that a search found in this cell.", "It is a half-metal, with its gap in the minority spin.", "The crystal comes out as a metal with its U, which suits insulators: a U favours moments, and an order of charges or orbitals that would open a gap can be missed."]}}